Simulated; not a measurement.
{"formula": "AgAuGa2Te4", "space_group": "I-4", "property": "Seebeck coefficient against doping and temperature", "of": {"carriers": "holes"}, "method": {"name": "Boltzmann equation at a constant relaxation time, on HSE06's bands with spin–orbit coupling, as our own script fitted them to its levels and r²SCAN's", "program": "The DFT code and BoltzTraP2 26.3.1", "known_error": "In our tests on five undoped semimetals at 300 K, it had the wrong sign in two, and missed the measured coefficients by 8 to 79 μV/K, while it gave another, Fe₂VAl, a false gap of about 1 eV. In later tests with the DFT code on ScAs and WSi₂, whose bands overlap by over 1 eV, it had the right signs, and missed their small coefficients by up to 7 μV/K. In our tests on 16 doped crystals with gaps under 1 eV in r²SCAN, it missed 66 measured coefficients by 20 μV/K in the median, and nine in ten by under 70."}, "notes": ["BoltzTraP2 interpolated the bands from 196 k-points that symmetry leaves distinct, and misses further points near the edges by about 7 meV.", "The undoped values hang on the gap, and the coefficient above all on the assumption that electrons and holes have the same relaxation time. At 300 and 600 K they hold only for a perfect crystal, since a real one's defects can outnumber so few carriers. At 300 K the coefficient can be tens of μV/K off, since the sums count no state over 18 kT from the Fermi level.", "Each mass is that of one parabolic band with as many holes and the same conductivity or Seebeck coefficient. Those are of the holes alone, and count the undoped crystal's own among them.", "The values without an axis are for grains of all orientations side by side.", "While one sign of carrier conducts, the coefficient depends on how the relaxation time changes with energy, and not on its length. The second set of values has scattering in proportion to the density of states, which in doped crystals missed measurements by more, nearly always falling short, and sometimes had the wrong sign.", "Doping only moves the Fermi level in the static crystal's bands, which is crude at 10²¹ per cm³. Phonon drag and polarons are left out, and whether the crystal can be so doped or so heated isn't calculated.", "The remaining notes are on the crystal's structure and ground state.", "The ground state's two gaps alone don't show whether spin–orbit coupling has inverted the bands.", "r²SCAN+rVV10 puts Cu's and Ag's filled d levels too high, so such a compound's gap is typically 0.6 to 1.1 eV too narrow, and can close.", "With spin–orbit coupling a gap in r²SCAN+rVV10 is usually too narrow, unless the bands are inverted, so it needn't be nearer the real one than the gap without."], "caution": "Some of these results are doubtful; see the notes after them.", "values": {"net_doping_per_cm3": [1e+18, 1e+19, 1e+20, 1e+21], "seebeck_coefficient_microvolt_per_K": {"300 K": [349, 189, 81, 28], "600 K": [493, 306, 149, 57], "900 K": [318, 377, 204, 84]}, "seebeck_coefficient_with_scattering_by_density_of_states_microvolt_per_K": {"300 K": [231, 81, 34, 3], "600 K": [345, 189, 71, 9], "900 K": [-310, 210, 109, 18]}, "seebeck_coefficient_by_axis_microvolt_per_K": {"a": {"300 K": [386, 213, 83, 28], "600 K": [510, 319, 151, 56], "900 K": [322, 382, 205, 82]}, "c": {"300 K": [314, 157, 78, 28], "600 K": [468, 284, 146, 59], "900 K": [311, 366, 202, 87]}}, "conductivity_over_relaxation_time_1e18_per_ohm_m_s": {"300 K": [0.092, 0.79, 6.3, 44], "600 K": [0.07, 0.67, 5.9, 43], "900 K": [0.083, 0.6, 5.5, 42]}, "conductivity_over_relaxation_time_by_axis_1e18_per_ohm_m_s": {"a": {"300 K": [0.068, 0.66, 6.3, 43], "600 K": [0.063, 0.62, 5.9, 42], "900 K": [0.079, 0.57, 5.4, 41]}, "c": {"300 K": [0.14, 1.0, 6.2, 46], "600 K": [0.083, 0.77, 6.0, 45], "900 K": [0.09, 0.64, 5.7, 44]}}, "undoped_seebeck_coefficient_microvolt_per_K": {"300 K": -638, "600 K": -341, "900 K": -227}, "undoped_seebeck_coefficient_with_scattering_by_density_of_states_microvolt_per_K": {"300 K": -959, "600 K": -495, "900 K": -328}, "undoped_seebeck_coefficient_by_axis_microvolt_per_K": {"a": {"300 K": -730, "600 K": -350, "900 K": -228}, "c": {"300 K": -500, "600 K": -326, "900 K": -225}}, "undoped_conductivity_over_relaxation_time_1e18_per_ohm_m_s": {"300 K": 8.4e-06, "600 K": 0.0074, "900 K": 0.091}, "undoped_conductivity_over_relaxation_time_by_axis_1e18_per_ohm_m_s": {"a": {"300 K": 7.6e-06, "600 K": 0.007, "900 K": 0.087}, "c": {"300 K": 1e-05, "600 K": 0.0082, "900 K": 0.099}}, "undoped_carriers_of_each_sign_per_cm3": {"300 K": 17000000000000.0, "600 K": 1.8e+16, "900 K": 2.6e+17}, "fermi_level_below_the_valence_band_top_eV": {"300 K": [-0.03, 0.04, 0.16, 0.47], "600 K": [-0.15, -0.02, 0.14, 0.46], "900 K": [-0.29, -0.11, 0.1, 0.44]}, "conductivity_mass_in_electron_masses": {"300 K": [0.31, 0.36, 0.45, 0.63], "600 K": [0.41, 0.42, 0.48, 0.65], "900 K": [0.47, 0.47, 0.51, 0.68]}, "seebeck_mass_in_electron_masses": {"300 K": [0.32, 0.4, 0.61, 0.94], "600 K": [0.51, 0.53, 0.65, 0.97], "900 K": [0.63, 0.64, 0.71, 0.97]}, "highest_power_factor_over_relaxation_time_1e10_W_per_m_K2_s": {"300 K": 4.1, "600 K": 15, "900 K": 30}, "doping_at_that_power_factor_per_cm3": {"300 K": 8e+19, "600 K": 4e+20, "900 K": 6e+20}, "seebeck_coefficient_at_that_power_factor_microvolt_per_K": {"300 K": 89, "600 K": 85, "900 K": 102}, "with_a_coefficient_of_at_least_100_microvolt_per_K": {"highest_power_factor_over_relaxation_time_1e10_W_per_m_K2_s": {"300 K": 4.1, "600 K": 15}, "doping_at_that_power_factor_per_cm3": {"300 K": 6e+19, "600 K": 3e+20}, "seebeck_coefficient_at_that_power_factor_microvolt_per_K": {"300 K": 101, "600 K": 100}}, "gap_of_these_bands_eV": 0.58}, "structure": {"cell": {"a": 6.271, "c": 12.132}, "sites": [["Ag", "2a", 0, 0, 0], ["Au", "2c", 0, 0.5, 0.25], ["Ga", "2b", 0, 0, 0.5], ["Ga", "2d", 0, 0.5, 0.75], ["Te", "8g", 0.2358, 0.2479, 0.6259]], "relaxed_in": "r²SCAN+rVV10", "starting_structure": "a calculated one from the Open Quantum Materials Database"}, "ground_state": {"method": "r²SCAN+rVV10", "program": "dft", "energy_above_hull_meV_per_atom": 21, "magnetic_order": "none"}, "notes_on_the_results": {"notes": ["The bands are r²SCAN's, corrected by a fit to HSE06's own levels at 35 k-points. Near the edges the fit misses a point that is left out of it by about 5 meV, on average.", "The bands have a gap of 0.58 eV, against a gap of 0.14 eV in r²SCAN with spin–orbit coupling. HSE06 was made self-consistent on a thin k-mesh, which can widen a narrow gap by about 0.05 eV.", "Within 0.3 eV of their top, the valence bands have maxima at Γ (one valley) and at Γ (one valley, 0.11 eV lower).", "The undoped crystal's own electrons and holes change the coefficient by 10 μV/K or more up to 10¹⁸ per cm³ at 900 K, and the second set's often at heavier doping and lower temperature too. Those values hang on the gap, and on giving electrons and holes the same relaxation time.", "The highest power factor is sought among the dopings of 10¹⁷ to 10²¹ per cm³ that give the coefficient the carriers' own sign, and leave the Fermi level within 0.5 eV of the gap. At 300 and 600 K its coefficient is under 100 μV/K in size, so the carriers' own conduction of heat would leave a poor thermoelectric."]}, "run_times": {"this_property": ["r²SCAN single point, 2 runs (8 atoms): 11 s (36 k-points) and 20 s (144 k-points) on 4 vCPUs (AMD EPYC).", "r²SCAN single point with band energies, 3 runs (8 atoms, 5×5×5 k-mesh): from 15 s (bands at 3 k-points) to 37 s (bands at 80 k-points) on 4 vCPUs (AMD EPYC), summing to 68 s.", "r²SCAN+SOC single point with band energies, 6 runs (8 atoms, 75 k-points): from 9 s (bands at 5 k-points) to 35 s (bands at 34 k-points) on 16 vCPUs, summing to 2.3 min.", "Gaussian-process model of a hybrid's correction to the bands, 3 runs: 1 s each on 4 vCPUs (Intel Xeon), summing to 3 s.", "HSE06+SOC single point with band energies, 2 runs (8 atoms, 16 k-points, light settings): 4.2 min (bands at 12 k-points) and 4.8 min (bands at 18 k-points) on 16 vCPUs (Intel Xeon).", "BoltzTraP2, band interpolation and Boltzmann transport (8 atoms, 10 bands, 196 irreducible k-points): 7 s on 4 vCPUs (Intel Xeon).", "BoltzTraP2, band interpolation and search for valleys (8 atoms, 10 bands, 196 irreducible k-points): 7 s on 4 vCPUs (Intel Xeon).", "Together these used 3.1 vCPU-hours."]}}